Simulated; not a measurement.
{"material": "amorphous Al₈₉Nb₁₁ oxide", "nominal_atomic_percent": {"Al": 34.1, "Nb": 4.21, "O": 61.69}, "how_its_cells_were_made": "The learned potential PET-MAD-S 1.6 cooled 6 melts of about 99 atoms (starting temperature 3100 to 3500 K) at 68 to 76 K/ps, with its pressure corrected to DFT's, to 45% of their starting temperature, and then to 300 K in a few ps. VASP, in r²SCAN+rVV10 without spin, then relaxed each glass's atoms and volume at 0 K. Springs kept the hot anions from pairing. So fast a quench leaves more disorder than a real glass has, and the composition may really crystallise or unmix.", "cell": "Number 5 of 6. One cell's values scatter about the glass's.", "atoms_in_the_cell": {"Al": 34, "Nb": 4, "O": 61}, "structure": {"method": "A learned potential's quench, last relaxed in r²SCAN+rVV10 by our DFT code.", "cubic_cell_side_angstrom": 10.32, "positions_angstrom": {"Al": [[5.18, 6.23, 9.18], [8.56, 5.15, 6.87], [8.25, 7.62, 1.63], [3.08, 9.89, 2.59], [9.4, 6.66, 4.24], [9.82, 9.88, 7.61], [6.61, 3.65, 0.2], [1.05, 0.92, 9.81], [3.11, 5.37, 2.07], [2.08, 6.22, 4.82], [5.57, 3.91, 7.31], [2.47, 7.64, 0.23], [8.16, 7.68, 8.63], [6.45, 6.5, 5.33], [10.06, 9.2, 0.68], [0.7, 9.11, 4.88], [5.35, 8.87, 9.41], [8.21, 2.93, 2.29], [0.38, 2.76, 7.41], [0.47, 5.95, 8.88], [6.21, 3.7, 4.03], [8.58, 0.15, 3.39], [9.49, 3.56, 4.49], [1.97, 8.13, 7.45], [0.63, 6.18, 1.61], [5.04, 8.26, 1.9], [2.1, 2.94, 5.41], [7.74, 9.03, 5.57], [5.79, 5.59, 2.11], [10.12, 3.57, 0.13], [5.98, 1.42, 5.16], [2.73, 5.11, 7.26], [6.74, 0.71, 0.74], [4.49, 2.35, 2.1]], "Nb": [[4.22, 8.93, 5.2], [1.13, 1.95, 2.48], [3.75, 0.94, 7.68], [7.92, 1.95, 8.12]], "O": [[7.93, 7.36, 4.88], [7.1, 0.07, 4.57], [9.89, 3.51, 2.75], [10.09, 1.15, 3.5], [6.7, 3.46, 8.68], [3.34, 9.07, 6.93], [5.89, 9.45, 0.7], [5.14, 10.26, 8.47], [5.66, 2.15, 0.7], [6.42, 7.51, 8.81], [8.4, 3.24, 0.45], [2.06, 1.97, 6.88], [9.33, 6.46, 2.48], [4.47, 0.59, 5.72], [10.19, 5.33, 0.11], [2.3, 2.58, 3.77], [8.33, 8.93, 7.34], [9.33, 9.48, 4.77], [9.56, 1.22, 7.21], [9.02, 3.62, 7.55], [5.94, 5.47, 4.03], [2.16, 9.69, 4.09], [0.78, 9.16, 6.68], [4.09, 7.58, 9.58], [4.69, 9.36, 3.31], [1.47, 7.44, 8.98], [3.5, 7.32, 4.74], [10.31, 9.86, 9.29], [4.23, 4.08, 2.15], [8.74, 7.95, 10.26], [0.37, 3.13, 5.62], [2.27, 5.91, 0.66], [6.82, 5.45, 6.73], [0.63, 7.35, 4.63], [2.76, 4.57, 5.57], [1.27, 4.54, 8.08], [7.87, 2.98, 4.18], [4.41, 5.25, 7.9], [5.89, 8.18, 5.79], [2.04, 6.61, 6.65], [1.7, 5.61, 3.12], [4.33, 6.62, 2.17], [0.74, 0.4, 1.15], [8.87, 9.2, 2.1], [7.67, 0.79, 9.55], [4.4, 2.62, 7.87], [5.82, 5.26, 0.17], [9.23, 6.37, 8.0], [3.14, 1.19, 1.95], [6.88, 1.33, 6.82], [3.33, 8.8, 1.27], [9.23, 5.19, 5.2], [5.45, 2.12, 3.55], [6.61, 7.25, 1.99], [0.21, 2.35, 9.2], [5.72, 3.24, 5.69], [7.78, 1.2, 2.1], [1.26, 3.06, 1.0], [0.87, 7.91, 1.15], [6.84, 4.1, 2.16], [2.56, 0.55, 9.09]]}}, "density": {"method": "The volume that VASP's r²SCAN+rVV10 gave after the learned potential's quench.", "known_error": "It was 4% from the measured density (root mean square) in 45 oxide glasses and dense films.", "g_per_cm3": 3.42}, "thermal_conductivity": {"method": "Calculated by the harmonic theory of Allen and Feldman, in r²SCAN+rVV10 without spin, by our plane-wave PAW DFT code. That relaxed the cell's atoms again at its volume, to 0.003 eV/Å, and found its force constants by perturbation theory, at 500 eV and Γ. They were interpolated to 4×4×4 wavevectors, with the long-ranged forces of the Born charges. A mode's diffusivity sums its couplings to the others by the heat flux, and we gave that sum's delta function a Gaussian's standard deviation of 1.5 meV, which is four spacings of the lower half of the modes. The modes have Bose–Einstein statistics, and the structure is frozen at every temperature. Anharmonicity, the long free paths of sound waves, any electrons' heat and a film's interfaces are left out.", "known_error": "It usually reads low, and it failed its check on films. For about 55 bulk oxide glasses at room temperature, it gave a median 0.8 of the measured value, and 0.65 to 1.1 for eight in ten. About a quarter of those were measured as diffusivities, which we multiplied by our own heat capacities. For 19 oxide and nitride films the median was 0.8 too, but that range was 0.5 to 1.6, and it predicted the changes between one laboratory's films no better than assuming none. In–Zn and In–Ga–Zn oxides read 0.45 to 0.75, and no oxide of Hf or Zr could be checked. Other temperatures are nearly unchecked, and the cold values can be much lower still, as Si₃N₄'s was at 100 K.", "cautions": ["Some of these results are doubtful; see the notes after them."], "at_300_k_w_per_m_k": 1.36, "along_x_y_and_z_at_300_k_w_per_m_k": [1.38, 1.34, 1.37], "by_temperature_w_per_m_k": {"100 K": 0.525, "150 K": 0.829, "200 K": 1.06, "250 K": 1.24, "300 K": 1.36, "400 K": 1.53, "500 K": 1.62, "600 K": 1.68}, "notes_on_the_results": {"cautions": ["In this cell, halving or doubling the Gaussian changes the value at 100 K by 10%."]}}, "dielectric_response": {"method": "Perturbation theory in r²SCAN+rVV10 by our DFT code, on a shifted 2×2×2 mesh, with the ions' part from the harmonic modes at Γ. One soft mode can dominate that part in a cell.", "known_error": "These weren't themselves checked against measurements. In 356 oxide cells both constants were a median 2% above those of a method in VASP, whose static constant erred by about 25% against measured oxides. That one was 1.6 to 1.8 times too high for five of nine films with much La or Zr, and only 0.4 to 0.6 of the four highest measured constants, those of Nb₂O₅, SrTa₂O₆, LaLuO₃ and a bismuth borate.", "electronic_dielectric_constant": 3.05, "static_dielectric_constant": 9.18, "mean_born_charges_e": {"Al": 2.85, "Nb": 4.91, "O": -1.91}}, "run_times": ["r²SCAN+rVV10 relaxation, perturbation theory with a field and Allen–Feldman sums in our DFT code (99 atoms): 391 s on 16 vCPUs (AMD EPYC)."]}